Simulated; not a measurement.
{"formula": "Sc4NiIr2", "space_group": "R-3m", "property": "Bader charges", "method": {"name": "r²SCAN, with Bader's analysis of the density", "program": "our DFT code", "known_error": "In our tests on over 100 crystals, our DFT code's and VASP's mean charges of an element differed by 0.01 e in the median, and by about 0.3 e at most, in perchlorates, where our DFT code's match a calculation with all the electrons."}, "notes": ["A Bader charge is not an oxidation state: in a salt it's usually smaller, and in an alloy it also counts how the atoms share the space.", "Our own script averages the atoms' charges, and gives any maximum of the density on a bond between two like atoms of a non-metal or metalloid to those atoms.", "Electrons between the atoms, as in an electride, count as an atom's unless the density has a maximum there.", "The values leave out spin–orbit coupling."], "structure": {"cell": {"a": 4.494, "c": 21.959}, "sites": [["Sc", "6c", 0, 0, 0.1266], ["Sc", "6c", 0, 0, 0.3775], ["Ni", "3a", 0, 0, 0], ["Ir", "6c", 0, 0, 0.2523]], "relaxed_in": "r²SCAN", "starting_structure": "a calculated one from the Alexandria database"}, "values": {"mean_charges_e": {"Sc": 1.52, "Ni": -0.93, "Ir": -2.58}, "mean_basin_volumes_Å3": {"Sc": 11.2, "Ni": 17.6, "Ir": 32.8}}, "ground_state": {"method": "r²SCAN", "program": "our DFT code", "energy_above_hull_meV_per_atom": 0, "magnetic_order": "none"}, "run_times": {"this_property": ["Our DFT code, r²SCAN single point with Bader charges (7 atoms, 864 k-points): 22 s on 4 vCPUs (AMD EPYC)."]}}